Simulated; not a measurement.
{"formula": "Ca4Nb2O9", "space_group": "P2_1/c", "property": "point defect", "of": {"defect": "Sm on Ca's site", "site": ["Ca", "4e", 0.2865, 0.5022, 0.7705]}, "method": {"name": "r²SCAN supercell at one k-point, searched from several starting structures in PBEsol, corrected for its size, and set against HSE06's band edges, with the 4f electrons of Sm held in the core, as many as Sm³⁺ has", "program": "VASP 6.6.1, with our DFT code for the band edges and the permittivity, and pydefect 0.10.1 for the correction", "known_error": "This sort of defect wasn't checked systematically, but donors' levels deeper than 0.1 eV were 0.4 eV from measured ones on average, and anion vacancies' 0.6 eV; any level at which the 4f shell of Sm gains or loses an electron is missing, and so is any charge that needs one; formation energies were 0.5 eV off for Schottky and Frenkel pairs, nearly all in halides, and a like calculation of neutral oxygen vacancies was 0.8 eV off."}, "notes": ["Charges from +1 to −1 were calculated, in a supercell of 120 atoms whose images lie 11.0 Å apart. There, at one mean-value k-point, away from Γ, VASP relaxed ten defect structures with PBEsol, and then, with r²SCAN, the best at each charge that the defect held. A relaxation stops, often at its first step in the second functional, once it is predicted to gain under 4 meV more in the first or 8 meV in the second, and that gain is counted. One that runs out of steps may have up to 50 meV left. The size correction (after Kumagai and Oba) uses a static permittivity of 21 to 51 by axis. Of three sites it is on the one that is lowest at a charge of +1, by 0.18 and 0.47 eV in PBEsol. Its other charges were started only there, and on another site its levels may differ. Of the five sites that Ca has, only three were calculated.", "Only the nearest neighbours are listed, so longer bonds may be left out. In such a compound of Nb, HSE06's gap may be too wide as well as too narrow, and the levels' depths err with it. The edges' error also passes into the formation energies of charged states, and of those with a shallow or localised carrier.", "The remaining notes are on the crystal's structure and ground state.", "In a wide-gap oxide of Ti, V, Nb, Ta, Mo or W, the gap in r²SCAN is typically 0 to 15% below the measured edge of absorption, by our tests."], "caution": "Some of these results are doubtful; see the notes after them.", "structure": {"cell": {"a": 9.82, "b": 5.522, "c": 17.049, "beta": 123.98}, "sites": [["Ca", "2a", 0, 0, 0], ["Ca", "2d", 0.5, 0, 0.5], ["Ca", "4e", 0.0449, 0.0204, 0.3917], ["Ca", "4e", 0.2865, 0.5022, 0.7705], ["Ca", "4e", 0.3776, 0.0165, 0.0738], ["Nb", "4e", 0.1768, 0.5103, 0.3371], ["Nb", "4e", 0.3301, 0.5082, 0.1621], ["O", "4e", 0.0474, 0.7005, 0.7502], ["O", "4e", 0.1244, 0.616, 0.4246], ["O", "4e", 0.1714, 0.1699, 0.5515], ["O", "4e", 0.1995, 0.7019, 0.6291], ["O", "4e", 0.2232, 0.0926, 0.7342], ["O", "4e", 0.2636, 0.2096, 0.4026], ["O", "4e", 0.3798, 0.6778, 0.3989], ["O", "4e", 0.4435, 0.6183, 0.1066], ["O", "4e", 0.479, 0.2133, 0.2175]], "relaxed_in": "r²SCAN", "starting_structure": "a calculated one from the Materials Project"}, "values": {"host_band_gap_eV": 4.95, "stable_charges": [1, 0], "further_charges_may_be_stable": true, "transition_levels": [{"charges": "+1/0", "above_valence_band_eV": 4.35, "below_conduction_band_eV": 0.6, "kind": "electron localised at the defect"}], "formation_energy_with_fermi_level_at_valence_band_top_eV": {"+1": -4.09, "0": 0.26}, "formation_energy_with_fermi_level_in_mid_gap_eV": -1.61, "growth_for_these_energies": {"favours_the_defect": "most", "chemical_potentials_from_elements_at_0_K_eV": {"Sm": -2.71, "Ca": -2.04}, "in_equilibrium_with": ["solid CaNb₂O₄ from the Materials Project", "solid Sm₃NbO₇ from the Materials Project", "solid Ca₂SmNbO₆ (structure by analogy)"]}, "unpaired_electrons_outside_4f_shells": {"+1": 0, "0": 1}, "capture_of_a_carrier": {"charge_before": 0, "captures": "hole", "zero_phonon_line_eV": 4.35, "relaxation_energy_eV": 0.86, "mean_phonon_energy_meV": 80, "huang_rhys_factor": 10.7, "classical_barrier_to_nonradiative_capture_eV": 3.57, "emission_peak_if_radiative_eV": 3.49, "emission_width_at_300_K_eV": 0.64}}, "ground_state": {"method": "r²SCAN", "program": "our DFT code", "energy_above_hull_meV_per_atom": 0, "magnetic_order": "none"}, "notes_on_the_results": {"notes": ["Aligned by the mean electrostatic potential, HSE06's valence-band top lies 0.73 eV below r²SCAN's, and its conduction-band bottom 0.36 eV above r²SCAN's, whose gap is 3.86 eV with the supercell's settings. Unless it is said below, a deep level stays put while those edges move, so its depth changes by that edge's shift.", "At the level (+1/0) the electron is localised on a single Nb (one with 6 O neighbours). Its energy is taken from the orbital that it fills, in the distorted cell with that orbital empty, since r²SCAN would spread it out, and moves with the conduction-band bottom from r²SCAN to HSE06. It isn't known whether the defect can turn negative, since no starting structure put a second electron into the first one's distortion.", "At a charge of +1, it has 8 O at 2.32 to 2.66 Å, where Ca had 8 O at 2.33 to 2.78 Å. At a charge of 0 the defect has the localised electron. 66% of its orbital is on one Nb, with 6% on another Nb nearby. The first Nb's 6 bonds to O, of 1.92 to 2.19 Å, lengthen by between 0.02 and 0.08 Å.", "At a charge of 0 the defect can capture a hole from the valence-band top, which frees 4.35 eV. The atoms then move, by 1.5 amu^½ Å in mass-weighted distance, and give 0.86 eV to phonons, so the emission peaks at 3.49 eV. Of that relaxation, 0.33 eV is the correction for the cell's size, mostly for the ions' polarisation beyond it. The motion and its forces are only those within the cell. By the forces that set off that motion, the phonons' mean energy is 80 meV, and so the Huang–Rhys factor is 11. That makes the band 0.62 eV wide at half its height in the cold, and 0.64 eV at 300 K. The two states' parabolas cross 3.6 eV up, which is the classical barrier to capture without light. Any error in HSE06's gap passes into these energies. Stiff modes rule the phonons' mean energy, so the Huang–Rhys factor is a lower bound. This isn't the light of a transition within Sm's own d or f shells, which wasn't calculated. The hole is taken from its band's edge, though by this method it first traps itself in this crystal, by 1.05 eV, which would lower the zero-phonon line by as much. In our tests in GaN, this method's emission peaks were 0.15 to 0.9 eV too low.", "The 4f electrons of Sm are held in the core, so any band edge, level or trapping that they would bring is left out. At a charge of −1 the extra electrons spread widely from each of the search's usual starting structures that settled in PBEsol, whose conduction band lies too low. So four distorted starting structures were relaxed again at a k-point where that band lies 0.09 eV higher. None gave a settled structure with those electrons localised in the gap. A DX centre isn't ruled out.", "By this method an electron also traps itself in the perfect crystal, by 0.40 eV, so no more than the rest of its depth binds it to the defect.", "O₂ is taken as no richer than at 1000 K and 1 bar, and all else is at 0 K. With the Fermi level less than 4.09 eV above the valence-band top its energy is below zero, so it would form until it had pushed the Fermi level back."]}, "run_times": {"this_property": ["Our DFT code, r²SCAN single point (60 atoms, 16 k-points): 16 s on 16 vCPUs (AMD EPYC).", "Our DFT code, HSE06 single point with band energies (60 atoms, 8 k-points, bands at 4 k-points): 5.8 min on 32 vCPUs (AMD EPYC).", "Our DFT code, r²SCAN single point with band energies (60 atoms, 30 k-points, bands at 4 k-points): 19 s on 16 vCPUs (AMD EPYC).", "Our DFT code, r²SCAN DFPT Γ-point phonons, permittivity and Born charges with their ground state (60 atoms, 16 k-points, further k-points of its own for the field's response): 6.7 min on 16 vCPUs (AMD EPYC).", "pydefect, finite-size charge corrections, 18 runs: 2 to 5 s each on 4 vCPUs (AMD EPYC), summing to 61 s.", "Its runs, timed or not, include those on the perfect crystal, and any on an element, but not those behind its hull of competing phases."]}}